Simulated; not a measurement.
{"material": "amorphous Ti₆₁Zn₃₉ oxide", "family": "optical oxide films and glasses", "design": {"base": "Ti", "second": "Zn", "second_percent": 39, "third": null, "third_percent": 0, "fourth": null, "fourth_percent": 0}, "nominal_atomic_percent": {"O": 61.69, "Ti": 23.37, "Zn": 14.94}, "method": "One cell of this glass, which learned potentials quenched from the melt and DFT then relaxed. One cell's values scatter about the glass's. Springs kept the hot anions from pairing. So fast a quench leaves more disorder than a real glass has, and the composition may really crystallise or unmix. VASP then calculated the cells in r²SCAN+rVV10 at one k-point, without spin. A cell counts as relaxed if no force is over 0.15 eV/Å. A learned potential proposes how the ions follow a strain or a field, and directions in which it slides are pinned. That can leave one cell's modulus a fifth too high. The moduli are Voigt's averages, an upper bound. Neighbours are counted within 1.32 times the cation's usual distance to its three nearest anions, and their means are over the cations. The mean bond length averages each kind of bond's median. The formation energy is from the elements' crystals and molecules, whose runs had their own cutoff and k-meshes, with no correction. The electrons' responses are plain r²SCAN's. The spectrum is of independent electrons on a finer mesh, with the empty bands raised by HSE06's shift. Tauc's line is fitted where α is 30,000 to 200,000 per cm, and no gap is given where it ends well below the cells' lowest transitions. The index is at 633 nm, from ε∞ in a finite field, with that spectrum's dispersion.", "check_against_measurements": {"summary": "Against measurements on dense films and bulk glasses of oxides and oxynitrides, this method's mean error, and its root-mean-square error in a change, were: density 1% low and 5% (45 cases); Young's modulus 18% low and 21% (29 cases); index 1% high and 3% (34 cases); dielectric constant κ 3% low and 37% (76 cases); Tauc gap 13% low and 23% (31 cases, and 1 with no value). Over amorphous materials of all sorts, they were 1% high and 2% for 50 bond lengths, and 1% high and 13% for 53 coordination numbers. No formation energy or thermal conductivity was compared.", "properties": {"density": {"bar": "met", "least_change_taken_as_resolved": "12%"}, "Young's modulus": {"bar": "missed, with an error in a change of 21% (23% among films), against a bar of 11% and 64% for predicting no change", "least_change_taken_as_resolved": "26%"}, "refractive index": {"bar": "missed, with an error in a change of 4.1% among films, against a bar of 3.5% and 19% for predicting no change", "least_change_taken_as_resolved": "7%"}, "dielectric constant κ": {"bar": "missed, with an error in a change of 37% (45% among films), against a bar of 15% and 90% for predicting no change", "least_change_taken_as_resolved": "57%"}, "Tauc gap": {"bar": "missed, with an error in a change of 23%, against a bar of 9% and 39% for predicting no change", "least_change_taken_as_resolved": "26%"}, "mean bond length": {"bar": "missed, with an error in a change of 2.7% among films, against a bar of 2% and 22% for predicting no change", "least_change_taken_as_resolved": "4%"}, "mean coordination number": {"bar": "missed, with an error in a change of 13% (15% among films), against a bar of 10% and 69% for predicting no change", "least_change_taken_as_resolved": "17%"}}}, "atoms_in_the_cell": {"O": 61, "Ti": 23, "Zn": 15}, "density_g_per_cm3": 4.54, "youngs_modulus_gpa": 123.664, "mean_coordination": 5.342, "mean_bond_length_angstrom": 1.965, "formation_energy_ev_per_atom": -2.794, "static_dielectric_constant": 26.236, "refractive_index": 2.287, "tauc_gap_ev": 4.14, "bulk_modulus_gpa": 108.449, "shear_modulus_gpa": 47.202, "electronic_dielectric_constant": 4.953, "hse06_gap_between_levels_at_gamma_ev": 4.169, "failures": [], "structure_from_the_learned_potential": {"cubic_cell_side_angstrom": 10.377, "positions_angstrom": {"O": [[2.065, 8.208, 0.875], [4.18, 3.406, 0.109], [2.016, 2.262, 4.959], [6.846, 9.903, 6.485], [5.154, 4.602, 7.529], [8.888, 0.763, 7.462], [9.445, 8.387, 2.854], [6.787, 4.774, 10.234], [0.623, 5.905, 1.886], [9.739, 3.85, 9.158], [9.098, 2.996, 3.754], [5.531, 1.008, 3.141], [6.496, 7.312, 4.571], [1.509, 3.704, 0.614], [8.148, 1.225, 1.876], [1.685, 3.511, 8.184], [9.199, 6.5, 10.227], [4.919, 4.983, 5.013], [10.152, 0.665, 4.959], [6.34, 2.411, 7.83], [7.128, 8.504, 1.107], [3.955, 7.377, 5.335], [0.259, 6.24, 6.899], [2.898, 10.23, 3.161], [7.777, 0.037, 4.122], [1.043, 3.973, 3.632], [9.199, 4.018, 1.372], [1.576, 7.65, 3.737], [5.542, 7.352, 7.415], [3.192, 5.295, 3.095], [3.12, 5.923, 0.664], [4.287, 2.726, 5.541], [0.456, 1.174, 2.364], [2.97, 9.05, 8.668], [2.598, 4.99, 5.994], [3.704, 1.4, 8.436], [8.178, 8.455, 8.834], [5.75, 5.996, 2.198], [1.262, 1.147, 7.327], [3.993, 7.84, 2.897], [6.612, 3.447, 2.573], [1.025, 6.159, 9.277], [9.022, 8.405, 5.71], [0.119, 8.777, 8.381], [7.709, 0.567, 9.678], [4.676, 7.744, 10.083], [4.028, 10.134, 5.694], [9.833, 9.38, 0.583], [9.878, 3.437, 6.526], [8.266, 6.263, 7.454], [5.567, 9.943, 8.658], [9.53, 5.824, 4.579], [3.136, 6.334, 8.084], [2.677, 0.833, 0.5], [10.316, 1.31, 9.642], [8.347, 6.177, 2.262], [3.442, 2.796, 2.708], [7.358, 4.553, 5.713], [6.836, 2.072, 5.255], [1.701, 8.91, 5.782], [4.965, 0.084, 0.833]], "Ti": [[7.143, 4.871, 1.532], [9.374, 10.044, 9.294], [3.957, 0.993, 2.244], [3.919, 0.042, 9.573], [0.035, 4.875, 0.022], [5.029, 6.464, 3.852], [9.943, 4.796, 3.009], [9.595, 7.112, 8.485], [2.223, 6.854, 2.275], [0.431, 2.087, 4.013], [3.046, 3.803, 4.497], [8.99, 5.005, 6.212], [0.052, 2.331, 7.924], [3.142, 4.138, 1.369], [3.003, 8.845, 4.518], [8.81, 7.799, 1.234], [5.919, 3.457, 6.129], [2.925, 7.291, 9.816], [4.352, 6.005, 6.687], [1.67, 5.226, 7.603], [6.959, 0.728, 8.0], [7.399, 2.105, 3.436], [8.679, 10.199, 5.696]], "Zn": [[5.6, 3.738, 9.21], [6.35, 8.055, 9.181], [9.321, 10.275, 2.844], [0.398, 7.502, 5.31], [1.349, 10.027, 1.305], [1.534, 9.654, 7.488], [2.512, 2.477, 9.646], [3.078, 1.472, 6.494], [5.753, 0.349, 4.96], [9.639, 2.127, 0.912], [5.328, 7.853, 1.494], [4.554, 9.005, 7.145], [6.841, 0.138, 1.013], [8.26, 7.313, 3.936], [7.201, 7.68, 6.437]]}}, "structure_relaxed_by_dft": {"cubic_cell_side_angstrom": 10.38, "positions_angstrom": {"O": [[2.081, 8.201, 0.868], [4.221, 3.365, 0.136], [2.001, 2.258, 4.972], [6.836, 9.9, 6.487], [5.123, 4.584, 7.531], [8.871, 0.737, 7.462], [9.478, 8.397, 2.853], [6.807, 4.811, 10.222], [0.631, 5.894, 1.907], [9.76, 3.875, 9.152], [9.097, 3.004, 3.759], [5.529, 1.035, 3.091], [6.492, 7.307, 4.568], [1.528, 3.698, 0.61], [8.137, 1.259, 1.877], [1.72, 3.495, 8.197], [9.242, 6.521, 10.249], [4.926, 4.982, 5.012], [10.128, 0.669, 4.947], [6.332, 2.407, 7.83], [7.153, 8.525, 1.142], [3.947, 7.364, 5.329], [0.258, 6.242, 6.912], [2.874, 10.232, 3.162], [7.75, 0.032, 4.114], [1.043, 3.972, 3.638], [9.213, 4.034, 1.367], [1.593, 7.625, 3.747], [5.545, 7.339, 7.4], [3.215, 5.289, 3.089], [3.116, 5.899, 0.663], [4.266, 2.73, 5.542], [0.446, 1.182, 2.356], [2.972, 9.034, 8.672], [2.581, 4.98, 5.982], [3.708, 1.362, 8.439], [8.181, 8.452, 8.873], [5.743, 6.066, 2.166], [1.256, 1.141, 7.329], [3.982, 7.855, 2.903], [6.621, 3.511, 2.602], [1.044, 6.147, 9.283], [9.021, 8.411, 5.699], [0.112, 8.786, 8.386], [7.699, 0.565, 9.687], [4.691, 7.683, 10.078], [4.041, 10.116, 5.668], [9.846, 9.412, 0.589], [9.898, 3.455, 6.537], [8.267, 6.282, 7.467], [5.568, 9.917, 8.67], [9.525, 5.83, 4.588], [3.126, 6.342, 8.059], [2.704, 0.837, 0.513], [10.303, 1.324, 9.634], [8.36, 6.187, 2.268], [3.421, 2.779, 2.716], [7.362, 4.54, 5.742], [6.803, 2.066, 5.239], [1.696, 8.901, 5.783], [4.939, 10.306, 0.876]], "Ti": [[7.117, 4.928, 1.534], [9.365, 10.055, 9.294], [3.926, 0.983, 2.238], [3.927, 0.001, 9.575], [0.062, 4.877, 0.037], [5.03, 6.465, 3.834], [9.928, 4.788, 3.021], [9.61, 7.121, 8.497], [2.22, 6.847, 2.261], [0.435, 2.09, 4.008], [3.025, 3.812, 4.499], [8.986, 5.016, 6.229], [0.081, 2.357, 7.934], [3.165, 4.124, 1.378], [2.999, 8.833, 4.516], [8.826, 7.82, 1.232], [5.901, 3.454, 6.131], [2.94, 7.263, 9.809], [4.358, 6.004, 6.67], [1.668, 5.22, 7.604], [6.95, 0.72, 8.004], [7.39, 2.133, 3.431], [8.675, 10.205, 5.694]], "Zn": [[5.621, 3.745, 9.214], [6.354, 7.996, 9.171], [9.302, 10.287, 2.84], [0.395, 7.486, 5.304], [1.354, 10.026, 1.311], [1.536, 9.65, 7.486], [2.543, 2.464, 9.655], [3.077, 1.456, 6.488], [5.762, 0.323, 4.908], [9.636, 2.142, 0.901], [5.286, 8.043, 1.499], [4.566, 9.002, 7.138], [6.825, 0.165, 1.021], [8.259, 7.341, 3.928], [7.209, 7.699, 6.431]]}}, "run_times": ["melt and quench on the learned potential PET-MAD-S 1.6 (with VASP's single points, to correct its pressure), 3 runs (99 atoms): 1,811 to 3,778 s each on 16 vCPUs (AMD EPYC, Intel Xeon).", "r²SCAN+rVV10 relaxation in VASP, 6 runs (99 to 102 atoms): 976 to 8,655 s each on 16 vCPUs (AMD EPYC, Intel Xeon).", "r²SCAN response to a field in VASP, 4 runs (99 to 102 atoms): 1,055 to 2,980 s each on 16 vCPUs (AMD EPYC, Intel Xeon).", "r²SCAN+rVV10 force constants in VASP, 4 runs (99 to 102 atoms): 1,540 to 4,517 s each on 16 vCPUs (AMD EPYC).", "r²SCAN+rVV10 elastic constants in VASP, 6 runs (99 to 102 atoms): 2,263 to 6,693 s each on 16 vCPUs (AMD EPYC, Intel Xeon).", "HSE06 levels in VASP, 4 runs (99 to 102 atoms): 394 to 535 s each on 16 vCPUs (AMD EPYC).", "r²SCAN optical spectrum in VASP, 4 runs (99 to 102 atoms): 1,049 to 2,016 s each on 16 vCPUs (AMD EPYC, Intel Xeon).", "melt and quench on the learned potential PET-MAD-S 1.6 (with VASP's single points, to correct its pressure), 3 runs (102 atoms): 6,049 to 7,636 s each on 4 vCPUs (AMD EPYC, Intel Xeon)."]}